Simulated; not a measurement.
{"formula": "YRh3B2", "space_group": "P6/mmm", "property": "phonon-limited electrical resistivity", "method": {"name": "Harmonic phonons and their coupling to the electrons by linear response in r²SCAN, without spin–orbit coupling, and then the Boltzmann equation, whose result our own script scales to the converged plasma energy", "program": "dft", "known_error": "In our tests it gave 0.35 to 1.6 times the measured resistivities of 37 compounds, and typically 0.85 times."}, "notes": ["The mesh of phonons stands for a supercell 12 Å wide. The electrons' smearing of 0.4 eV, with which the phonons were calculated, can hide a weak charge-density wave. For the sums over the Fermi surface, the phonons and their coupling were interpolated onto a much denser mesh.", "The resistivity that is given without an axis is the inverse of the conductivity's mean over directions, the mean free path is a mean too, and the plasma energy a root mean square.", "In our tests on 20 superconductors, λ in r²SCAN was typically 1.5 times the value inferred from experiment."], "structure": {"cell": {"a": 5.394, "c": 3.114}, "sites": [["Y", "1a", 0, 0, 0], ["Rh", "3g", 0.5, 0, 0.5], ["B", "2c", "1/3", "2/3", 0]], "relaxed_in": "r²SCAN", "starting_structure": "a calculated one from the Materials Project"}, "values": {"resistivity_300K_microohm_cm": 31, "resistivity_by_axis_300K_microohm_cm": {"a": 77, "c": 14}, "resistivity_rise_300K_percent_per_K": 0.37, "resistivity_77K_microohm_cm": 5.6, "resistivity_of_8nm_wire_along_best_of_three_axes_300K_microohm_cm": 18, "current_weighted_mean_free_path_300K_nm": 5.0, "drude_lifetime_300K_fs": 6.6, "electronic_thermal_conductivity_by_wiedemann_franz_300K_W_per_m_K": 24, "plasma_energy_eV": 4.9, "plasma_energy_by_axis_eV": {"a": 2.9, "c": 7.4}, "root_mean_square_fermi_speed_1e6_m_per_s": 0.58, "states_of_both_spins_at_fermi_level_per_eV_per_atom": 0.36, "electron_phonon_coupling_lambda": 0.72, "transport_electron_phonon_coupling": 0.79, "phonon_energy_below_which_half_of_the_transport_coupling_lies_meV": 11, "phonon_energy_below_which_half_of_the_resistivity_at_77K_lies_meV": 9.5}, "ground_state": {"method": "r²SCAN", "program": "dft", "energy_above_hull_meV_per_atom": 2, "magnetic_order": "none"}, "notes_on_the_results": {"notes": ["In μΩ cm, the resistivity is 1207 times the transport coupling, λ_tr, over the square of the plasma energy in eV, times 0.94 for how fully 300 K excites the phonons, and times 0.83 for the rest: the current favours the states that scatter least, and the bands change within kT of the Fermi level. The rise with temperature and the value at 77 K are by Ziman's formula, which at 77 K lay 10 to 80% above the full Boltzmann equation in our tests.", "The wire is a square one along c, the best of three directions at right angles, whose walls scatter every electron diffusely. Wires in other directions may differ: in our two tests on cubic metals, they gave up to 7% more in NiAl, and about twice as much in ReO₃.", "The mean free path isn't scaled to the converged plasma energy, and its convergence with the mesh for the Fermi surface wasn't checked. With an eighth of the points on the mesh for the Fermi surface, the resistivity comes out 1% higher, and the wire's differs by 2%. The full mesh's density of states is within 3% of the converged one. The phonons' own mesh wasn't refined. At q = (0.5, 0, 0) and q = (0.5, 0, 0.5) in the reciprocal axes of the cell that is given, where a distortion would double the primitive cell, the phonons are merely interpolated, so an instability there could be missed."]}, "run_times": {"this_property": ["r²SCAN single point, 2 runs (6 atoms): 4 s (200 k-points) and 6 s (1,296 k-points) on 4 vCPUs (Intel Xeon 6975P-C).", "r²SCAN relaxation, 2 runs (6 atoms, 5 steps): 7 s (588 k-points) and 22 s (1,296 k-points) on 4 vCPUs.", "r²SCAN DFPT electron–phonon coupling with its ground state, Boltzmann resistivity and Eliashberg equations (6 atoms, 972 k-points, 36-point q-mesh, 18,432-point fine k- and q-mesh): 3.9 min on 60 vCPUs (Intel Xeon).", "Together these used 4.0 vCPU-hours."]}}